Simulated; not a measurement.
{"formula": "BaYCuO3", "space_group": "Cmcm", "property": "orbital make-up of the electronic states", "method": {"name": "r²SCAN, with Löwdin's projections of the states", "program": "our DFT code", "known_error": "In our tests on 61 crystals, our DFT code and VASP agreed within 0.05 eV on a centre and 1 point on a share nine times in ten, but another choice of orbitals often changes a share by 10 to 60% of itself, and typically moves a centre by 0.1 eV, or by 0.3 for an early metal's d and 0.7 for a metal's p."}, "notes": ["Our DFT code projects the states on free atoms' orbitals, made orthogonal by Löwdin's method, and our own script averages over energy, so counts and shares are approximate.", "A shell's centre is the mean energy of the middle 80% of its filled states, over all its element's atoms, and its marks are the means around their 10% and 90% points. Its count includes its share of the bonds, so a formally empty shell has one too.", "What a shell has below the lowest energy that is counted, as in the 2s bands of N, O and F, is left out, so its count can be short.", "Energies are from the valence-band top, and states are counted down to −12 eV, or −17 for Ba 5p. A shell may have gaps between its marks, so its centre is a mean and needn't be a level. Weight in a distant band can pull a mark far out, and the centre too.", "The shares of the highest filled and the lowest empty state are means over any states that are degenerate with them. Those within 0.3 eV can differ, since a flatter band nearby can outweigh that state.", "The rest of the states lies in shells that aren't named, such as most elements' outer s, or in no orbital, as between the atoms. Most metals' empty p shells aren't projected on, so their neighbours' counts and shares take in part of that weight.", "The empty d shell of Ba is projected on for the shares, and not for the counts.", "The d shells of Ba and Y are wide enough to take in part of the neighbours' states, so their weight in the filled states can be too high.", "These states are calculated without spin–orbit coupling, which would split Ba 5p.", "The remaining notes are on the crystal's structure and ground state.", "r²SCAN binds monovalent Cu in oxides too weakly against divalent Cu and the metal, by about 0.1 eV for each Cu atom in our test against measurement. So it makes Cu₂O unstable against CuO and Cu, though the real one is stable.", "r²SCAN puts Cu's and Ag's filled d levels too high, so such a compound's gap is typically 0.8 to 1.5 eV too narrow, and can close."], "structure": {"cell": {"a": 3.701, "b": 13.165, "c": 8.389}, "sites": [["Ba", "4c", 0, 0.3061, 0.25], ["Y", "4a", 0, 0, 0], ["Cu", "4c", 0, 0.606, 0.25], ["O", "4c", 0, 0.9373, 0.25], ["O", "8f", 0, 0.3902, 0.5354]], "relaxed_in": "r²SCAN", "starting_structure": "a calculated one from the Alexandria database"}, "values": {"filled_shells": {"Ba 5p": {"electrons_per_atom": 5.8, "centre_eV": -11.73, "lower_mark_eV": -12.2, "upper_mark_eV": -10.6}, "Y 4d": {"electrons_per_atom": 1.3, "centre_eV": -3.0, "lower_mark_eV": -4.3, "upper_mark_eV": -1.2}, "Cu 3d": {"electrons_per_atom": 9.5, "centre_eV": -1.45, "lower_mark_eV": -3.7, "upper_mark_eV": -0.3}, "O 2p": {"electrons_per_atom": 5.1, "centre_eV": -2.68, "lower_mark_eV": -4.2, "upper_mark_eV": -0.7}}, "shares_within_0.3_eV_of_the_valence_band_top_percent": {"Cu 3d": 53, "O 2p": 41, "Ba 5d": 1, "Y 4d": 1, "the rest": 4}, "shares_within_0.3_eV_of_the_conduction_band_bottom_percent": {"Y 4d": 33, "Ba 5d": 24, "O 2p": 14, "Cu 3d": 4, "the rest": 25}, "shares_of_the_highest_filled_state_percent": {"Cu 3d": 50, "O 2p": 48, "Ba 5d": 1, "the rest": 1}, "shares_of_the_lowest_empty_state_percent": {"Y 4d": 52, "O 2p": 18, "Ba 5d": 14, "the rest": 16}}, "ground_state": {"method": "r²SCAN", "program": "our DFT code", "energy_above_hull_meV_per_atom": 83, "magnetic_order": "none"}, "notes_on_the_results": {"notes": ["The highest energy at which Ba 5p holds most of the states is −11.38 eV, and the next band begins 6.50 eV above that."]}, "run_times": {"this_property": ["Our DFT code, r²SCAN single point with density of states, 2 runs (12 atoms, 147 k-points, 1,792-point k-mesh for the density of states): 28 to 35 s each on 16 vCPUs (AMD EPYC).", "Of these, the runs added for the analysis of the shells (methods run: r²SCAN) used 7.5 vCPU-minutes.", "Of these, the runs added for the analysis of the band edges (methods run: r²SCAN) used 9.3 vCPU-minutes.", "A calculation may also rest on runs that weren't added for it."]}}